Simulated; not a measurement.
{"formula": "Ga2O3", "space_group": "R-3c", "property": "band gap under pressure", "method": {"name": "r²SCAN, from cells of slightly less and more volume with the shape and atoms relaxed, at 0 K", "program": "dft", "known_error": "In our tests of r²SCAN on nine mostly stiff crystals without moments, the gap's dE/d ln V was on average 1.0 eV from the measured one and its dE/dP 7 meV per GPa, though a soft crystal's error per GPa can be many times that."}, "notes": ["The remaining notes are on the crystal's structure and ground state.", "The measured crystal that matches it was made under high pressure, and may be only metastable at normal pressure.", "A real form can lie above another if it is made at high pressure or temperature. DFT can also misrank two forms, as r²SCAN puts rutile above anatase, and hcp Co above bcc.", "The gap in r²SCAN is typically 20 to 30% too narrow, by our tests."], "caution": "The crystal's structure or ground state is in some doubt; see the notes after the results.", "structure": {"cell": {"a": 4.984, "c": 13.443}, "sites": [["Ga", "12c", 0, 0, 0.1446], ["O", "18e", 0.3036, 0, 0.25]], "relaxed_in": "r²SCAN", "starting_structure": "a measured one from the Crystallography Open Database"}, "values": {"gap_slope_with_pressure_meV_per_GPa": 47.6, "gap_slope_with_log_volume_eV": -11.1, "least_direct_gap_slope_with_log_volume_eV": -11.8, "hydrostatic_bulk_modulus_GPa": 234}, "measured": ["Measured: bulk modulus 220 GPa (powder, synchrotron X-ray diffraction in a diamond-anvil cell)."], "ground_state": {"method": "r²SCAN", "program": "dft", "energy_above_hull_meV_per_atom": 18, "band_gap_eV": 3.55, "magnetic_order": "none"}, "notes_on_the_results": {"notes": ["With 2% less and more volume (steps of 0.02 in ln V), and the shape and atoms relaxed, the pressure changes by +4.89 and −4.48 GPa, which is a bulk modulus of 234 GPa. Each 1% of volume changes a by 0.30% and c by 0.40%.", "The r²SCAN gap changes by +225 meV when squeezed and by −221 meV when stretched, so dE/d ln V is −11.14 eV and dE/dP is 47.6 meV per GPa.", "The least direct gap changes by +238 meV when squeezed and by −234 meV when stretched, so its dE/d ln V is −11.81 eV and its dE/dP is 50.4 meV per GPa.", "The remaining notes are on the crystal's structure and ground state.", "The crystal lies 18 meV per atom above another structure of this formula, a measured one (COD 2004987) in space group C2/m."]}, "run_times": {"this_property": ["r²SCAN relaxation in a fixed cell, 5 runs (10 atoms, 432 k-points): from 4 s (1 step) to 22 s (4 steps) on 16 vCPUs (Intel Xeon), summing to 52 s.", "r²SCAN single point with band energies, 3 runs (10 atoms, bands at 33 k-points): from 3 s (100 k-points) to 3 s (108 k-points) on 4 vCPUs (AMD EPYC), summing to 9 s.", "Together these used 14 vCPU-minutes."]}}